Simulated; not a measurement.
{"formula": "Ag2Nb(S2)(P2S6)", "space_group": "Pnma", "property": "relaxed structure and ground state", "method": {"name": "vdW-DF-cx", "program": "VASP 6.6.1", "in_general": "The crystal is relaxed with density functional theory in VASP, a plane-wave PAW code, using vdW-DF-cx, a nonlocal van der Waals functional, with spin. DFT starts from a learned potential's guess (PET-MAD or PET-OMat) where that lies near the starting structure, and from the starting structure too where the guess goes far. A few collinear magnetic orders are tried wherever a moment survives, and the relaxation keeps the starting symmetry unless such an order lowers it. All this is at 0 K, for perfectly ordered crystals, without zero-point energy, spin–orbit coupling or a Hubbard U. VASP gives the energies, forces and stresses, and our own optimiser moves the atoms and the cell, with the stress corrected for the finite cutoff."}, "values": {"volume_Å3_per_atom": 20.66, "density_g_per_cm3": 3.88, "formation_energy_eV_per_atom": -0.411, "band_gap_eV": 1.47, "least_direct_gap_eV": 1.54, "magnetic_order": "none"}, "structure": {"cell": {"a": 12.094, "b": 26.502, "c": 6.705}, "sites": [["Ag", "8d", 0.0795, 0.0533, -0.0016], ["Ag", "8d", 0.158, 0.0405, 0.557], ["Nb", "8d", 0.138, 0.6959, 0.9823], ["P", "8d", 0.1126, 0.6065, 0.3226], ["P", "8d", 0.1653, 0.6071, 0.6444], ["S", "4c", 0.0316, 0.25, 0.0428], ["S", "4c", 0.1924, 0.25, 0.5136], ["S", "4c", 0.2914, 0.25, 0.7586], ["S", "4c", 0.4345, 0.25, 0.2092], ["S", "8d", 0.0098, 0.6653, 0.2691], ["S", "8d", 0.0239, 0.623, 0.7968], ["S", "8d", 0.039, 0.5365, 0.2927], ["S", "8d", 0.2494, 0.5398, 0.6946], ["S", "8d", 0.2336, 0.1667, 0.1927], ["S", "8d", 0.2522, 0.6229, 0.1643]], "relaxed_in": "vdW-DF-cx", "starting_structure": "a measured one from the Crystallography Open Database", "before_relaxation": {"space_group": "Pnma", "cell": {"a": 12.219, "b": 26.372, "c": 6.752}, "sites": [["Ag", "8d", 0.0848, 0.0546, 0.0133], ["Ag", "8d", 0.1493, 0.0437, 0.5078], ["Nb", "8d", 0.1325, 0.6956, 0.9667], ["P", "8d", 0.1068, 0.6064, 0.3074], ["P", "8d", 0.1576, 0.6071, 0.6257], ["S", "4c", 0.0351, 0.25, 0.0604], ["S", "4c", 0.2002, 0.25, 0.4996], ["S", "4c", 0.2977, 0.25, 0.7404], ["S", "4c", 0.4388, 0.25, 0.1957], ["S", "8d", 0.005, 0.6645, 0.251], ["S", "8d", 0.0188, 0.6228, 0.7765], ["S", "8d", 0.0309, 0.5375, 0.2804], ["S", "8d", 0.2346, 0.5393, 0.6737], ["S", "8d", 0.2417, 0.1659, 0.1764], ["S", "8d", 0.2434, 0.6213, 0.1479]]}}, "measured": ["The calculation began from the structure of COD 1509676 (Wu and Bensch, Journal of Solid State Chemistry, 2008, doi:10.1016/j.jssc.2008.11.017)."], "notes_on_the_results": {"notes": ["Relaxed Ag₂Nb(S₂)(P₂S₆): space group Pnma, 104 atoms in the primitive cell, 20.66 Å³ per atom, 3.88 g/cm³", "Neighbours: Ag1 has 4 S (3 at 2.46 to 2.62 and 1 at 3.13 Å) and 1 Ag at 3.13 Å [AgS₄, with angles of 72 to 152°; 2 more S at 3.54 to 3.63 Å]. Ag2 has 5 S (4 at 2.54 to 2.68 and 1 at 3.06 Å) and 1 Ag at 3.13 Å. Nb has 8 S at 2.49 to 2.68 Å and 1 Nb at 2.87 Å. P1 and P2 have 3 S at 2.02 to 2.08 Å and 1 P at 2.25 Å. S1, S2, S3 and S4 have 1 S at 2.03 to 2.04 Å and 2 Nb at 2.49 to 2.51 Å. S5 and S9 have 1 P at 2.02 Å and 1 Nb at 2.60 Å (P–S–Nb 89 to 90°). S6 and S10 have 1 P at 2.04 Å, 1 Ag at 2.54 to 2.62 Å and 1 Nb at 2.67 to 2.68 Å. S7 has 1 P at 2.07 Å and 4 Ag (2 at 2.46 to 2.59 and 2 at 3.06 to 3.13 Å). S8 has 1 P at 2.08 Å and 3 Ag (1 at 2.48, 1 at 2.57 and 1 at 2.68 Å). The shortest Ag–P distance is 3.47 Å.", "DFT ends in this structure both from the starting structure and from a learned potential's guess.", "Formation energy: −0.411 eV per atom, from fcc Ag (space group Fm-3m), bcc Nb (space group Im-3m), black P (space group Cmce; measured enthalpies usually start from red P or else from white P, which lies higher) and orthorhombic S₈ (space group Fddd).", "Magnetism: no moments survive from a start with parallel spins.", "Band gap (vdW-DF-cx): 1.47 eV, indirect, from Γ to a point near k = (0.12, 0, 0.21). At their nearest, the two edges' k-points lie 0.20 Å⁻¹ apart. The least direct gap is 1.54 eV, at a point near k = (0, 0, 0.08). Here k is in the reciprocal axes of the conventional cell."]}, "run_times": {"this_calculation": ["The learned potential PET-MAD, first guess at the structure, which DFT may not use (104 atoms): 31 s on 4 vCPUs (AMD EPYC).", "VASP, vdW-DF-cx single point, 3 runs (104 atoms): from 32 min to 66 min (both of those: 4 k-points, spin-polarised, light settings) on 32 vCPUs (AMD EPYC), summing to 2.6 h.", "The learned potential PET-OMat, finite-difference Hessian to precondition DFT's relaxation, 2 runs (104 atoms): 23 to 32 s each on 4 vCPUs (AMD EPYC).", "VASP, vdW-DF-cx relaxation, 2 runs (104 atoms, 4 k-points): 4.1 h (8 steps) and 5.9 h (12 steps) on 32 vCPUs.", "VASP, vdW-DF-cx single point with band energies (104 atoms, 6 k-points, bands at 56 k-points): 3.4 h on 32 vCPUs (Intel Xeon).", "Together these used 514 vCPU-hours."]}}